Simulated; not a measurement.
{"formula": "NaBa4CuO4(CO3)2", "space_group": "I-42m", "property": "Seebeck coefficient against doping and temperature", "of": {"carriers": "holes"}, "method": {"name": "Boltzmann equation at a constant relaxation time, on r²SCAN's bands with spin–orbit coupling", "program": "The DFT code and BoltzTraP2 26.3.1", "known_error": "In our only tests with gaps over 1 eV in r²SCAN, on three oxides and TiCoSb, whose gaps reach 2.2 eV, it fell short of all 14 measured coefficients, typically by a third."}, "notes": ["BoltzTraP2 interpolated the bands from 77 k-points that symmetry leaves distinct, and misses further points near the edges by about 1 meV.", "Each mass is that of one parabolic band with as many holes and the same conductivity or Seebeck coefficient.", "While one sign of carrier conducts, the coefficient depends on how the relaxation time changes with energy, and not on its length. The second set of values has scattering in proportion to the density of states, which in doped crystals missed measurements by more, nearly always falling short, and sometimes had the wrong sign.", "The highest power factor is sought among the dopings of 10¹⁷ to 10²¹ per cm³ that give the coefficient the carriers' own sign, and leave the Fermi level within 0.5 eV of the gap.", "Doping only moves the Fermi level in the static crystal's bands, which is crude at 10²¹ per cm³. Phonon drag and polarons are left out, and whether the crystal can be so doped or so heated isn't calculated.", "The remaining notes are on the crystal's structure and ground state.", "In our tests on oxides and fluorides of Cu or Ag that is beyond divalent, the gap in r²SCAN was typically 45 to 65% narrower than HSE06's, which may itself be too wide."], "caution": "Some of these results are doubtful; see the notes after them.", "values": {"net_doping_per_cm3": [1e+18, 1e+19, 1e+20, 1e+21], "seebeck_coefficient_microvolt_per_K": {"300 K": [630, 432, 234, 56], "600 K": [690, 491, 293, 103], "900 K": [728, 533, 335, 145]}, "seebeck_coefficient_with_scattering_by_density_of_states_microvolt_per_K": {"300 K": [622, 424, 226, 45], "600 K": [675, 476, 277, 78], "900 K": [700, 507, 308, 108]}, "seebeck_coefficient_by_axis_microvolt_per_K": {"a": {"300 K": [630, 432, 234, 56], "600 K": [690, 491, 293, 103], "900 K": [728, 533, 335, 144]}, "c": {"300 K": [688, 497, 306, 176], "600 K": [995, 797, 599, 385], "900 K": [988, 789, 588, 365]}}, "conductivity_over_relaxation_time_1e18_per_ohm_m_s": {"300 K": [0.012, 0.12, 1.2, 11], "600 K": [0.011, 0.11, 1.1, 9.5], "900 K": [0.009, 0.09, 0.88, 7.5]}, "conductivity_over_relaxation_time_by_axis_1e18_per_ohm_m_s": {"a": {"300 K": [0.018, 0.18, 1.8, 16], "600 K": [0.017, 0.17, 1.6, 14], "900 K": [0.013, 0.13, 1.3, 11]}, "c": {"300 K": [1.5e-06, 1.5e-05, 0.00016, 0.0035], "600 K": [6.1e-06, 6.1e-05, 0.00066, 0.014], "900 K": [1.9e-05, 0.00019, 0.002, 0.029]}}, "undoped_seebeck_coefficient_microvolt_per_K": {"900 K": -276}, "undoped_seebeck_coefficient_with_scattering_by_density_of_states_microvolt_per_K": {"900 K": -487}, "undoped_seebeck_coefficient_by_axis_microvolt_per_K": {"a": {"900 K": -277}, "c": {"900 K": 1265}}, "undoped_conductivity_over_relaxation_time_1e18_per_ohm_m_s": {"900 K": 0.00076}, "undoped_conductivity_over_relaxation_time_by_axis_1e18_per_ohm_m_s": {"a": {"900 K": 0.0011}, "c": {"900 K": 5.7e-07}}, "undoped_carriers_of_each_sign_per_cm3": {"900 K": 3e+16}, "fermi_level_below_the_valence_band_top_eV": {"300 K": [-0.14, -0.08, -0.01, 0.12], "600 K": [-0.32, -0.2, -0.07, 0.1], "900 K": [-0.52, -0.34, -0.15, 0.06]}, "conductivity_mass_in_electron_masses": {"300 K": [2.3, 2.3, 2.3, 2.6], "600 K": [2.6, 2.6, 2.6, 3.0], "900 K": [3.1, 3.1, 3.2, 3.8]}, "seebeck_mass_in_electron_masses": {"300 K": [2.9, 2.9, 2.8, 1.9], "600 K": [2.3, 2.3, 2.2, 1.9], "900 K": [2.1, 2.1, 2.1, 1.9]}, "highest_power_factor_over_relaxation_time_1e10_W_per_m_K2_s": {"300 K": 7.3, "600 K": 13, "900 K": 17}, "doping_at_that_power_factor_per_cm3": {"300 K": 2e+20, "600 K": 4e+20, "900 K": 6e+20}, "seebeck_coefficient_at_that_power_factor_microvolt_per_K": {"300 K": 172, "600 K": 176, "900 K": 181}, "gap_of_these_bands_eV": 1.53}, "structure": {"cell": {"a": 5.826, "c": 15.427}, "sites": [["Na", "2a", 0, 0, 0], ["Ba", "8h", 0, 0.5, 0.1173], ["Cu", "2b", 0, 0, 0.5], ["C", "4e", 0, 0, 0.2322], ["O", "4e", 0, 0, 0.148], ["O", "8i", 0.1367, 0.1367, 0.2722], ["O", "8i", 0.2229, 0.2229, 0.5024]], "relaxed_in": "r²SCAN", "starting_structure": "a calculated one from the Materials Project"}, "ground_state": {"method": "r²SCAN", "program": "dft", "energy_above_hull_meV_per_atom": 0, "magnetic_order": "none"}, "notes_on_the_results": {"notes": ["The bands have a gap of 1.53 eV, against a gap of 1.53 eV without spin–orbit coupling.", "Within 0.3 eV of their top, the valence bands have maxima at the zone-boundary point k = (0, 0, 1) (one valley). Here k is in the reciprocal axes of the conventional cell. Valleys with a barrier of under 15 meV between them count as one.", "The undoped values hang on the gap, and the coefficient above all on the assumption that electrons and holes have the same relaxation time. At 900 K they hold only for a perfect crystal, since a real one's defects can outnumber so few carriers. At 300 and 600 K the gap is too wide for the sums to give them.", "The values without an axis are for grains of all orientations side by side. It can conduct under 5% as well along c as it does at best, so the coefficient there is of little use."]}, "run_times": {"this_property": ["r²SCAN+SOC single point with band energies, 2 runs (18 atoms, 32 k-points): 16 s (bands at 20 k-points) and 61 s (bands at 97 k-points) on 16 vCPUs (AMD EPYC).", "BoltzTraP2, band interpolation and Boltzmann transport (18 atoms, 20 bands, 77 irreducible k-points): 5 s on 4 vCPUs (Intel Xeon).", "BoltzTraP2, band interpolation and search for valleys (18 atoms, 20 bands, 77 irreducible k-points): 2 s on 4 vCPUs (Intel Xeon).", "Together these used 21 vCPU-minutes."]}}